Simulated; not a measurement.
{"material": "amorphous Bi₄₃Pb₃₇Ba₂₀ oxide", "nominal_atomic_percent": {"Ba": 9.03, "Bi": 19.41, "O": 54.85, "Pb": 16.7}, "how_its_cells_were_made": "The learned potential PET-MAD-S 1.6 cooled 6 melts of about 101 atoms (starting temperature 4100 to 4500 K) at 91 to 98 K/ps, with its pressure corrected to DFT's, to 45% of their starting temperature, and then to 300 K in a few ps. VASP, in r²SCAN+rVV10 without spin, then relaxed each glass's atoms and volume at 0 K. Springs kept the hot anions from pairing. So fast a quench leaves more disorder than a real glass has, and the composition may really crystallise or unmix.", "cell": "Number 1 of 5. One cell's values scatter about the glass's.", "atoms_in_the_cell": {"Ba": 9, "Bi": 20, "O": 56, "Pb": 17}, "structure": {"method": "A learned potential's quench, last relaxed in r²SCAN+rVV10 by our DFT code.", "cubic_cell_side_angstrom": 12.941, "positions_angstrom": {"Ba": [[11.91, 0.58, 4.64], [5.81, 9.67, 3.85], [8.64, 7.91, 2.55], [8.55, 11.77, 10.39], [7.62, 6.83, 11.71], [5.92, 4.41, 7.58], [1.73, 4.52, 9.52], [12.18, 9.76, 3.09], [2.93, 1.1, 7.62]], "Bi": [[4.74, 0.1, 1.86], [0.97, 4.6, 0.36], [4.34, 7.16, 0.76], [1.35, 1.04, 1.83], [9.83, 10.87, 5.63], [6.38, 12.14, 6.65], [12.24, 11.41, 10.53], [2.35, 3.59, 4.02], [7.68, 1.8, 0.25], [5.42, 0.35, 11.35], [6.56, 10.14, 0.22], [6.94, 8.47, 7.36], [2.67, 10.52, 0.93], [11.56, 6.05, 10.08], [5.56, 2.2, 4.89], [1.82, 7.35, 3.15], [8.45, 3.78, 3.47], [9.71, 7.03, 5.77], [4.78, 3.7, 1.66], [2.12, 1.46, 11.44]], "O": [[5.4, 6.58, 6.45], [12.7, 12.66, 2.25], [7.0, 12.31, 12.69], [1.13, 5.28, 4.53], [12.65, 1.39, 12.49], [6.28, 7.95, 1.15], [4.09, 7.72, 4.25], [1.89, 6.4, 0.03], [1.16, 8.15, 5.03], [7.24, 11.65, 4.84], [8.25, 9.47, 12.01], [10.87, 0.01, 10.55], [11.78, 7.57, 11.43], [4.63, 4.31, 3.74], [9.21, 5.82, 4.14], [4.1, 5.16, 9.31], [10.03, 11.51, 3.61], [8.34, 10.01, 8.23], [11.9, 11.09, 12.69], [1.4, 12.55, 6.1], [6.89, 4.81, 9.94], [10.36, 8.54, 4.56], [3.77, 2.03, 2.34], [2.29, 3.52, 12.0], [0.96, 1.86, 9.69], [4.93, 6.48, 11.81], [7.63, 10.39, 2.02], [9.85, 12.91, 6.3], [7.69, 8.29, 5.43], [12.71, 4.75, 11.2], [2.73, 12.62, 2.82], [11.98, 10.95, 5.38], [11.66, 10.86, 8.33], [11.64, 6.03, 5.6], [4.26, 2.84, 6.38], [9.49, 2.21, 4.38], [7.35, 1.44, 10.95], [5.44, 9.72, 6.63], [0.71, 2.24, 3.41], [2.42, 4.38, 2.06], [5.56, 1.78, 0.02], [4.52, 12.71, 5.86], [10.57, 10.07, 10.61], [6.73, 2.8, 2.22], [3.54, 8.87, 12.79], [12.66, 7.15, 2.61], [6.87, 1.33, 6.47], [4.5, 10.72, 1.91], [7.08, 3.82, 5.11], [1.77, 9.42, 2.48], [1.89, 7.08, 10.03], [8.15, 3.77, 12.42], [3.86, 1.69, 10.19], [9.8, 5.4, 10.91], [9.23, 6.49, 0.67], [3.84, 12.71, 12.94]], "Pb": [[5.06, 4.18, 11.11], [11.88, 5.31, 3.49], [11.2, 0.04, 0.61], [5.83, 6.19, 4.3], [4.04, 7.31, 9.84], [10.37, 9.12, 8.64], [0.66, 6.48, 6.34], [0.46, 10.55, 6.92], [1.13, 8.11, 11.8], [10.16, 4.7, 0.14], [10.49, 9.13, 12.65], [8.5, 3.4, 10.18], [11.8, 2.12, 10.59], [3.69, 8.08, 6.36], [2.86, 11.51, 4.82], [9.05, 1.95, 6.54], [8.21, 12.4, 2.9]]}}, "density": {"method": "The volume that VASP's r²SCAN+rVV10 gave after the learned potential's quench.", "known_error": "It was 4% from the measured density (root mean square) in 45 oxide glasses and dense films.", "g_per_cm3": 7.54}, "thermal_conductivity": {"method": "Calculated by the harmonic theory of Allen and Feldman, in r²SCAN+rVV10 without spin, by our plane-wave PAW DFT code. That relaxed the cell's atoms again at its volume, to 0.003 eV/Å, and found its force constants by perturbation theory, at 500 eV and Γ. They were interpolated to 4×4×4 wavevectors, with the long-ranged forces of the Born charges. A mode's diffusivity sums its couplings to the others by the heat flux, and we gave that sum's delta function a Gaussian's standard deviation of 0.59 meV, which is four spacings of the lower half of the modes. The modes have Bose–Einstein statistics, and the structure is frozen at every temperature. Anharmonicity, the long free paths of sound waves, any electrons' heat and a film's interfaces are left out.", "known_error": "It usually reads low, and it failed its check on films. For about 55 bulk oxide glasses at room temperature, it gave a median 0.8 of the measured value, and 0.65 to 1.1 for eight in ten. About a quarter of those were measured as diffusivities, which we multiplied by our own heat capacities. For 19 oxide and nitride films the median was 0.8 too, but that range was 0.5 to 1.6, and it predicted the changes between one laboratory's films no better than assuming none. In–Zn and In–Ga–Zn oxides read 0.45 to 0.75, and no oxide of Hf or Zr could be checked. Other temperatures are nearly unchecked, and the cold values can be much lower still, as Si₃N₄'s was at 100 K.", "at_300_k_w_per_m_k": 0.349, "along_x_y_and_z_at_300_k_w_per_m_k": [0.4, 0.37, 0.277], "by_temperature_w_per_m_k": {"100 K": 0.212, "150 K": 0.268, "200 K": 0.306, "250 K": 0.332, "300 K": 0.349, "400 K": 0.369, "500 K": 0.379, "600 K": 0.386}}, "dielectric_response": {"method": "Perturbation theory in r²SCAN+rVV10 by our DFT code, on a shifted 2×2×2 mesh, with the ions' part from the harmonic modes at Γ. One soft mode can dominate that part in a cell.", "known_error": "These weren't themselves checked against measurements. In 356 oxide cells both constants were a median 2% above those of a method in VASP, whose static constant erred by about 25% against measured oxides. That one was 1.6 to 1.8 times too high for five of nine films with much La or Zr, and only 0.4 to 0.6 of the four highest measured constants, those of Nb₂O₅, SrTa₂O₆, LaLuO₃ and a bismuth borate.", "electronic_dielectric_constant": 4.76, "static_dielectric_constant": 18.2, "mean_born_charges_e": {"Ba": 2.8, "Bi": 3.51, "O": -2.47, "Pb": 2.53}}, "notes_on_the_results": {"remarks": ["One melt gave no relaxation. The relaxation stalled."]}, "run_times": ["r²SCAN+rVV10 relaxation, perturbation theory with a field and Allen–Feldman sums in our DFT code (102 atoms): 2,459 s on 16 vCPUs (AMD EPYC)."]}